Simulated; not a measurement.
{"formula": "Li3PS4", "space_group": "Pmn2_1", "property": "surface energy and band edges", "of": {"face": "(0 1 0)", "termination": "Li2S2, with PS at 0.89 Å beneath it as cut"}, "method": {"name": "r²SCAN on a slab, with HSE06 for the band edges that are marked so", "program": "dft", "known_error": "In our tests on ten faces, ionisation energies were on average 0.4 eV off in HSE06 and 0.8 in r²SCAN, and up to 1.1 and 1.7 too low (MgO), and seven faces' affinities 0.3 and 0.4 eV off on average, and up to 0.9 and 1.2; the surface energy is untested."}, "notes": ["The band edges are the crystal's own, and leave out the face's states in the gap.", "The cut breaks 8.4 Li–S (2.45 Å) bonds per nm², for the two new faces together.", "The slab is bare and stoichiometric. A learned potential (PET-OMat) chose its cut and starting positions, from which r²SCAN relaxed it, with its middle held. A reconstruction may have been missed.", "The remaining notes are on the crystal's structure and ground state.", "The gap in r²SCAN is typically 20 to 30% too narrow, by our tests."], "structure": {"cell": {"a": 7.732, "b": 6.578, "c": 6.188}, "sites": [["Li", "2a", 0, 0.1467, 0], ["Li", "4b", 0.2435, 0.3162, 0.4904], ["P", "2a", 0, 0.8181, 0.4898], ["S", "2a", 0, 0.1117, 0.6001], ["S", "2a", 0, 0.8096, 0.1583], ["S", "4b", 0.2177, 0.6727, 0.5993]], "relaxed_in": "r²SCAN", "starting_structure": "a calculated one from the Materials Cloud three-dimensional crystals database, as copied in the data set Massive Atomic Diversity", "slab": {"atoms": 48, "thickness_A": 19.7, "surface_cell": {"a": 6.19, "b": 7.73, "gamma": 90.0}}}, "values": {"surface_energy_J_per_m2": 0.27, "ionisation_energy_eV": 6.29, "electron_affinity_eV": 3.12, "ionisation_energy_hse06_eV": 6.76, "electron_affinity_hse06_eV": 2.83, "gap_at_face_eV": 3.03, "filled_surface_states_above_valence_top_eV": 0.14, "tensile_surface_stress_averaged_over_directions_N_per_m": 0.1, "outer_atoms_move_out_from_slab_middle_A": {"Li": -0.33, "S": 0.09}}, "ground_state": {"method": "r²SCAN", "program": "dft", "energy_above_hull_meV_per_atom": 0, "magnetic_order": "none"}, "run_times": {"this_property": ["The learned potential PET-OMat, first guess at the structure, which DFT may not use (16 atoms): 9 s on 4 vCPUs (AMD EPYC).", "The learned potential PET-OMat, screening and relaxations of candidate slabs, 3 runs (at most 128 atoms): from 52 s (1 face) to 7.4 min (13 faces) on 16 vCPUs (AMD EPYC), summing to 9.9 min.", "r²SCAN relaxation in a fixed cell, 8 runs (cell with vacuum): from 13 s (32 atoms, 9 k-points, 4 steps) to 25 s (48 atoms, 9 k-points, 4 steps) on 16 vCPUs (AMD EPYC), summing to 2.6 min.", "r²SCAN single point, 7 runs (cell with vacuum): from 13 s (48 atoms, 8 k-points) to 19 s (48 atoms, 16 k-points) on 16 vCPUs (AMD EPYC), summing to 1.8 min.", "r²SCAN single point, 8 runs: from 9 s (16 atoms, 48 k-points) to 28 s (48 atoms, 4 k-points, cell with vacuum) on 4 vCPUs (AMD EPYC), summing to 2.2 min.", "r²SCAN single point with band energies, 4 runs (cell with vacuum): from 24 s (64 atoms, 8 k-points, bands at 14 k-points) to 33 s (48 atoms, 16 k-points, bands at 16 k-points) on 16 vCPUs (AMD EPYC), summing to 2.0 min.", "r²SCAN single point with band energies, 2 runs (16 atoms, bands at 1 k-point): 10 s (36 k-points) and 11 s (3×3×3 k-mesh) on 4 vCPUs (AMD EPYC).", "HSE06 single point with band energies (16 atoms, 3×3×3 k-mesh, bands at 5 k-points): 11 s on 16 vCPUs (AMD EPYC).", "HSE06 single point, 4 runs (4 k-points, cell with vacuum): from 18 s (32 atoms) to 53 s (48 atoms) on 16 vCPUs (AMD EPYC), summing to 1.9 min.", "Together these used 5.1 vCPU-hours.", "These runs were for 4 cuts of its faces together."]}}